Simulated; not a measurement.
{"material": "amorphous SiO₂/largely crystalline HfO₂ with an oxide layer of 75% Li and 25% V", "family": "dipole layers between amorphous silica and largely crystalline hafnia", "design": {"dopant": "V", "codopant": "Li", "share": 75}, "added_cations_1e14_per_cm2": {"Li": 5.44, "V": 1.81}, "method": "Learned potentials made this structure. NEP89 quenched the two films, and PET-MAD relaxed them, and then, with every mass set to 25 u, melted the middle of the stack at 5000 K, held it at 3200 K for 4.5 ps, cooled it to 1400 K in 9 ps and then to 100 K, and relaxed it. r²SCAN at 500 eV (PAW, Γ point, dipole correction) then relaxed it for up to 12 steps, towards 0.12 eV/Å. Atoms tagged 0 stayed where the potentials put them, and those tagged 2 moved as one body. The undoped stacks' and crystalline oxides' values were calculated beforehand in the DFT code, with the same PAW files. A threshold shift is the vacuum step of a blank, which is the same stack with a layer of HfO₂, less this stack's.", "check_against_measurements": "This method missed its check: for six elements, differences between mean shifts were 0.32 V off, where 0.25 was allowed and predicting no change gives 0.44. That supports a large change's direction, and not its size. The other quantities are unchecked. No measured shift was compared for Li. No measured shift was compared for V.", "limits": "There is no silicon channel, gate metal or fixed charge, and the layer was put at the interface by hand. The potentials have no explicit long-range electrostatics. PET-MAD's energies favour large dipoles more than r²SCAN's do, so it probably exaggerates differences between layers. The slab's free faces can set its gap. The melt's height is fixed by an assumed volume for each oxide, which the added thickness mostly repeats.", "note": "This is one small glass. Its step scatters from glass to glass by 0.6 to 1.2 V, depending on the layer, so only the mean of many is a prediction. A state's shares are as the DFT code divides it among the atoms, and another division would give other shares.", "zero_of_the_shifts": "The blank only adds HfO₂ to HfO₂, which should shift nothing, yet its vacuum step lies 0.26 ± 0.05 V from that of the stack with no layer, for an unknown cause. So the zero of these shifts is unsure by about that much, and those from the blank were mostly more negative than the measured ones.", "threshold_shift_of_all_cells_V": {"mean": -0.813, "standard_error": 0.087, "cells": 126, "mean_from_the_stack_with_no_layer": -0.547}, "r2SCAN": {"vacuum_step_hafnia_less_silica_eV": -0.678, "slab_gap_eV": 2.045, "highest_filled_state_shares": {"O": 0.94, "Si": 0.04, "Hf": 0.01, "Li": 0.01, "V": 0.0}, "lowest_empty_state_shares": {"O": 0.28, "Si": 0.0, "Hf": 0.04, "Li": 0.0, "V": 0.68}, "threshold_shift_V": -0.966, "largest_force_left_eV_per_angstrom": 0.113, "dopants": {"Li": {"effective_coordination_number": 2.8, "oxygen_bond_angstrom": 1.906, "share_of_its_oxygens_on_Si": 0.42, "share_of_its_oxygens_on_Hf": 0.74}, "V": {"effective_coordination_number": 3.94, "oxygen_bond_angstrom": 1.712, "share_of_its_oxygens_on_Si": 0.0, "share_of_its_oxygens_on_Hf": 1.0}}, "Si_O_Si_bridges": 43, "oxygens_on_one_Si": 11, "O_O_bonds": 0}, "structure_from_the_learned_potentials": {"cell_angstrom": [10.5, 10.5, 28.0], "elements": "O Si Si O O Si Si O O Si O O Si O O O O O Si O O O O O O O O O Si O O Si O O O Si Si O O O Si O O O Si O O Si O O Si Si Si O Si O O O O Si O O Si Si Si O Si Si O O O O O O Hf O Hf Hf O O O O Hf Hf O Hf O O O O O O Hf Hf O O Hf Hf O O Hf O O Hf Hf O O O O Hf Hf O O Hf O O Hf O O O O O Hf O O Hf O Hf O Hf O O O O Hf O O O Hf O O O O Hf O O O O Li O Li O Li V Li V Li O O Li", "tags": "0111010000010110100011110101010100000000111101111010001110010101110110011122112221212211122212112211221222211112112111221212121112222212112211211111111111111111", "positions_angstrom": [[0.079, 10.281, 7.724], [9.324, 1.318, 11.633], [5.473, 7.902, 12.07], [1.199, 3.683, 9.942], [1.404, 2.57, 7.52], [7.068, 3.564, 9.08], [5.028, 10.358, 7.088], [2.867, 2.865, 5.41], [10.083, 4.404, 7.744], [9.795, 4.608, 6.132], [2.537, 8.238, 8.492], [8.422, 3.703, 9.806], [1.362, 2.436, 5.898], [1.792, 7.728, 12.923], [4.609, 7.474, 13.336], [9.0, 10.304, 5.565], [7.112, 7.828, 8.045], [5.268, 10.115, 8.667], [1.043, 3.939, 8.32], [8.203, 4.44, 5.781], [4.643, 8.993, 11.19], [8.196, 7.097, 10.44], [1.844, 1.216, 10.415], [9.186, 9.046, 9.259], [4.459, 1.349, 6.785], [1.078, 9.302, 10.27], [0.972, 0.906, 5.508], [7.906, 5.83, 12.625], [0.024, 10.211, 6.086], [1.563, 2.864, 12.513], [4.045, 9.175, 6.555], [5.257, 2.523, 11.235], [6.815, 3.069, 7.564], [0.403, 8.743, 5.565], [2.076, 5.134, 7.925], [9.358, 0.05, 8.776], [3.682, 5.298, 8.147], [0.218, 3.483, 5.372], [10.279, 6.094, 5.682], [7.656, 1.917, 5.445], [8.229, 7.295, 12.04], [0.308, 5.447, 12.47], [5.627, 4.326, 11.529], [3.672, 2.872, 11.041], [0.621, 7.326, 6.305], [3.883, 5.397, 9.741], [8.015, 0.688, 12.255], [5.515, 10.026, 10.248], [7.0, 9.43, 10.255], [2.228, 7.192, 6.095], [0.631, 7.003, 12.073], [4.264, 2.882, 6.256], [7.805, 0.562, 6.31], [8.265, 0.832, 7.855], [1.366, 10.464, 11.322], [6.018, 2.565, 9.816], [6.316, 5.083, 9.044], [6.435, 10.212, 6.306], [4.238, 3.925, 7.513], [5.388, 5.389, 10.334], [4.31, 6.599, 7.393], [0.883, 6.876, 10.421], [3.308, 7.849, 7.103], [2.086, 2.715, 10.959], [1.07, 7.991, 9.225], [9.549, 1.042, 10.044], [7.058, 3.302, 5.993], [7.772, 8.257, 9.376], [5.703, 6.781, 10.978], [5.545, 3.432, 5.376], [0.199, 7.421, 7.89], [0.114, 0.491, 12.283], [9.76, 3.408, 18.947], [6.607, 0.368, 17.592], [4.063, 3.461, 21.103], [0.181, 3.464, 22.577], [2.975, 7.169, 17.412], [10.443, 3.876, 13.614], [5.478, 5.216, 20.62], [2.949, 5.211, 20.815], [2.623, 10.46, 22.625], [3.992, 1.539, 16.924], [6.727, 1.71, 22.203], [10.276, 5.367, 18.499], [8.2, 5.211, 20.815], [6.728, 8.71, 22.203], [4.692, 10.258, 14.002], [7.585, 10.088, 15.001], [9.456, 2.875, 12.134], [7.872, 6.96, 22.627], [5.432, 3.464, 22.575], [5.476, 1.714, 20.617], [1.87, 1.364, 14.033], [1.478, 8.709, 22.204], [6.426, 1.812, 15.105], [4.236, 3.427, 19.016], [1.478, 5.21, 22.205], [4.064, 6.961, 21.104], [9.482, 4.631, 16.772], [0.406, 2.311, 14.955], [1.477, 1.71, 22.203], [0.182, 10.464, 22.576], [5.908, 2.444, 12.8], [9.315, 3.461, 21.103], [9.314, 6.963, 21.103], [0.181, 6.966, 22.579], [0.227, 1.715, 20.619], [6.998, 8.295, 12.602], [0.84, 0.93, 17.835], [7.001, 4.221, 13.219], [5.263, 5.036, 18.435], [2.95, 8.71, 20.815], [6.198, 4.915, 14.836], [10.405, 2.524, 17.254], [7.873, 10.46, 22.626], [1.366, 6.188, 17.823], [5.211, 1.672, 18.452], [6.862, 5.88, 17.468], [2.622, 6.958, 22.627], [2.949, 1.713, 20.814], [3.973, 0.128, 18.975], [8.199, 8.712, 20.815], [6.408, 0.5, 13.376], [2.624, 3.46, 22.628], [9.325, 7.006, 18.949], [9.313, 10.462, 21.102], [6.396, 3.33, 17.619], [7.528, 4.347, 16.323], [5.332, 0.787, 11.272], [4.063, 10.462, 21.102], [5.431, 10.465, 22.576], [0.229, 5.216, 20.62], [8.2, 1.712, 20.813], [5.431, 6.964, 22.578], [3.184, 8.835, 13.955], [0.228, 8.714, 20.619], [2.407, 10.371, 12.593], [8.709, 1.797, 16.53], [6.728, 5.21, 22.204], [5.478, 8.714, 20.62], [4.301, 6.784, 18.846], [8.566, 3.868, 14.447], [7.874, 3.46, 22.627], [2.576, 0.171, 17.437], [1.713, 3.498, 17.153], [3.522, 7.803, 15.643], [1.591, 4.869, 14.899], [2.274, 10.381, 15.332], [4.877, 6.428, 14.938], [9.718, 7.798, 12.425], [6.339, 6.391, 7.544], [3.89, 5.15, 16.657], [4.574, 1.612, 15.243], [7.368, 0.806, 16.131], [7.58, 7.377, 18.394], [2.661, 4.07, 15.874], [0.513, 8.321, 18.838], [2.07, 8.82, 17.914], [3.167, 2.757, 14.777], [9.771, 4.395, 10.695]]}, "structure_after_r2SCAN": {"cell_angstrom": [10.5, 10.5, 28.0], "elements": "O Si Si O O Si Si O O Si O O Si O O O O O Si O O O O O O O O O Si O O Si O O O Si Si O O O Si O O O Si O O Si O O Si Si Si O Si O O O O Si O O Si Si Si O Si Si O O O O O O Hf O Hf Hf O O O O Hf Hf O Hf O O O O O O Hf Hf O O Hf Hf O O Hf O O Hf Hf O O O O Hf Hf O O Hf O O Hf O O O O O Hf O O Hf O Hf O Hf O O O O Hf O O O Hf O O O O Hf O O O O Li O Li O Li V Li V Li O O Li", "tags": "0111010000010110100011110101010100000000111101111010001110010101110110011122112221212211122212112211221222211112112111221212121112222212112211211111111111111111", "positions_angstrom": [[0.079, 10.281, 7.724], [9.329, 1.197, 11.642], [5.41, 7.793, 12.02], [1.223, 3.617, 9.937], [1.404, 2.57, 7.52], [7.085, 3.502, 9.093], [5.028, 10.358, 7.088], [2.867, 2.865, 5.41], [10.083, 4.404, 7.744], [9.795, 4.608, 6.132], [2.537, 8.238, 8.492], [8.454, 3.657, 9.78], [1.362, 2.436, 5.898], [1.721, 7.479, 12.916], [4.544, 7.18, 13.199], [9.0, 10.304, 5.565], [7.063, 7.755, 8.084], [5.268, 10.115, 8.667], [1.043, 3.939, 8.32], [8.203, 4.44, 5.781], [4.568, 8.856, 11.11], [8.216, 7.088, 10.48], [1.867, 1.12, 10.396], [9.119, 9.047, 9.217], [4.459, 1.349, 6.785], [1.006, 9.223, 10.219], [0.972, 0.906, 5.508], [7.755, 5.851, 12.729], [0.024, 10.211, 6.086], [1.541, 2.706, 12.511], [4.045, 9.175, 6.555], [5.261, 2.42, 11.226], [6.815, 3.069, 7.564], [0.403, 8.743, 5.565], [2.076, 5.134, 7.925], [9.358, 0.05, 8.776], [3.682, 5.298, 8.147], [0.218, 3.483, 5.372], [10.279, 6.094, 5.682], [7.656, 1.917, 5.445], [8.16, 7.263, 12.08], [0.157, 5.287, 12.426], [5.584, 4.248, 11.522], [3.677, 2.784, 11.028], [0.621, 7.326, 6.305], [3.871, 5.378, 9.743], [8.057, 0.501, 12.258], [5.457, 9.924, 10.232], [6.946, 9.358, 10.277], [2.228, 7.192, 6.095], [0.53, 6.839, 12.054], [4.264, 2.882, 6.256], [7.805, 0.562, 6.31], [8.265, 0.832, 7.855], [1.391, 10.347, 11.26], [6.076, 2.462, 9.836], [6.305, 4.997, 9.059], [6.435, 10.212, 6.306], [4.238, 3.925, 7.513], [5.374, 5.322, 10.333], [4.31, 6.599, 7.393], [0.849, 6.79, 10.409], [3.308, 7.849, 7.103], [2.087, 2.622, 10.961], [1.078, 7.908, 9.22], [9.583, 0.995, 10.056], [7.058, 3.302, 5.993], [7.747, 8.212, 9.394], [5.768, 6.722, 10.906], [5.545, 3.432, 5.376], [0.199, 7.421, 7.89], [0.158, 0.383, 12.273], [9.592, 2.851, 18.845], [6.494, -0.104, 17.483], [3.884, 2.855, 21.026], [0.002, 2.858, 22.501], [2.868, 6.67, 17.316], [10.396, 3.701, 13.627], [5.299, 4.61, 20.544], [2.77, 4.605, 20.738], [2.444, 9.854, 22.549], [3.804, 1.018, 16.861], [6.547, 1.104, 22.127], [10.187, 4.823, 18.447], [8.021, 4.605, 20.739], [6.548, 8.104, 22.127], [4.713, 9.862, 13.881], [7.609, 9.898, 14.895], [9.455, 2.742, 12.102], [7.693, 6.353, 22.551], [5.253, 2.858, 22.499], [5.296, 1.108, 20.541], [1.649, 1.017, 13.942], [1.299, 8.102, 22.128], [6.124, 1.416, 15.046], [4.05, 2.849, 18.95], [1.298, 4.604, 22.129], [3.885, 6.355, 21.028], [9.389, 4.2, 16.703], [0.212, 1.99, 14.874], [1.298, 1.104, 22.127], [0.002, 9.858, 22.5], [5.993, 2.302, 12.734], [9.135, 2.855, 21.027], [9.134, 6.356, 21.027], [0.002, 6.359, 22.503], [0.048, 1.109, 20.543], [6.901, 8.291, 12.59], [0.576, 0.398, 17.61], [6.939, 4.147, 13.207], [5.106, 4.465, 18.392], [2.771, 8.104, 20.739], [6.1, 4.596, 14.872], [10.23, 2.064, 17.123], [7.694, 9.854, 22.549], [1.262, 5.727, 17.816], [5.024, 1.124, 18.381], [6.754, 5.303, 17.537], [2.443, 6.352, 22.551], [2.77, 1.107, 20.738], [3.777, -0.425, 18.889], [8.02, 8.105, 20.739], [6.372, 0.271, 13.27], [2.444, 2.854, 22.552], [9.185, 6.419, 18.886], [9.134, 9.856, 21.026], [6.177, 2.798, 17.546], [7.422, 3.834, 16.308], [5.262, 0.674, 11.261], [3.883, 9.856, 21.026], [5.252, 9.859, 22.5], [0.049, 4.609, 20.544], [8.02, 1.106, 20.737], [5.252, 6.358, 22.502], [3.134, 8.512, 13.925], [0.048, 8.108, 20.543], [2.405, 10.124, 12.515], [8.386, 1.709, 16.411], [6.549, 4.604, 22.128], [5.299, 8.108, 20.544], [4.127, 6.227, 18.776], [8.482, 3.656, 14.356], [7.694, 2.854, 22.551], [2.369, -0.323, 17.367], [1.548, 3.039, 17.112], [3.454, 7.378, 15.553], [1.511, 4.508, 14.885], [2.19, 10.021, 15.202], [4.775, 6.089, 14.795], [9.673, 7.702, 12.473], [6.358, 6.3, 7.55], [3.742, 4.637, 16.606], [4.303, 0.903, 15.152], [7.176, 0.515, 16.052], [7.435, 6.829, 18.401], [2.529, 3.588, 15.84], [0.408, 7.687, 18.743], [1.911, 8.309, 17.753], [3.031, 2.3, 14.739], [9.8, 4.238, 10.745]]}, "run_times": ["melt and quench of 2 cells with the learned potential PET-MAD, 64 runs (160 atoms): 2,052 to 5,844 s each on 4 vCPUs (AMD EPYC, Intel Xeon).", "r²SCAN relaxation, 127 runs (160 atoms): 99 to 671 s each on 16 vCPUs (AMD EPYC, Intel Xeon).", "HSE06 single point, 4 runs (160 atoms): 463 to 882 s each on 16 vCPUs (AMD EPYC, Intel Xeon)."]}